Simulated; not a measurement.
{"material": "amorphous SiO₂/largely crystalline HfO₂ with an oxide layer of Y, at 10.9×10¹⁴ cations/cm²", "family": "thinner and thicker dipole layers between amorphous silica and largely crystalline hafnia", "design": {"dopant": "Y", "codopant": null, "share": 50, "cations": 12}, "added_cations_1e14_per_cm2": {"Y": 10.88}, "method": "Learned potentials made this structure. NEP89 quenched the two films, and PET-MAD relaxed them, and then, with every mass set to 25 u, melted the middle of the stack at 5000 K, held it at 3200 K for 4.5 ps, cooled it to 1400 K in 9 ps and then to 100 K, and relaxed it. r²SCAN at 500 eV (PAW, Γ point, dipole correction) then relaxed it for up to 12 steps, towards 0.12 eV/Å. Atoms tagged 0 stayed where the potentials put them, and those tagged 2 moved as one body. The undoped stacks' and crystalline oxides' values were calculated beforehand in the DFT code, with the same PAW files. A threshold shift is the vacuum step of a blank, which is the same stack with a layer of HfO₂, less this stack's. The blank's layer has as many cations as this one. What HSE06 adds to the blank is taken from a blank with eight. No cell was tested for whether bonds still join the silica to the hafnia.", "check_against_measurements": "At this dose the method failed its check. With La, Al and Y, mean shifts from the blank were 0.37 V off, where predicting no shift gives 0.29, though the three came out in the measured order. From the stack with no layer, which wasn't the check's zero, they were 0.20 V off. The measured values were interpolated or scaled from other doses, and the other elements and quantities are unchecked at this one. Measured with Y alone, in other stacks: −0.14 V for 0.1 nm of its oxide, and −0.22 V for 0.7 nm (Zheng et al., IEEE Transactions on Electron Devices, 2022).", "limits": "There is no silicon channel, gate metal or fixed charge, and the layer was put at the interface by hand. The potentials have no explicit long-range electrostatics. PET-MAD's energies favour large dipoles more than r²SCAN's do, so it probably exaggerates differences between layers. The slab's free faces can set its gap. The melt's height is fixed by an assumed volume for each oxide, which the added thickness mostly repeats.", "note": "This is one small glass. Its step scatters from glass to glass by 0.6 to 1.2 V, depending on the layer, so only the mean of many is a prediction. A state's shares are as the DFT code divides it among the atoms, and another division would give other shares.", "zero_of_the_shifts": "The blank only adds HfO₂ to HfO₂, which should shift nothing, yet its vacuum step lies 0.41 ± 0.05 V from that of the stack with no layer, for an unknown cause. So the zero of these shifts is unsure by about that much, and those from the blank were mostly more negative than the measured ones.", "threshold_shift_of_all_cells_V": {"mean": -0.667, "standard_error": 0.079, "cells": 128, "mean_from_the_stack_with_no_layer": -0.257}, "r2SCAN": {"vacuum_step_hafnia_less_silica_eV": -0.542, "slab_gap_eV": 4.375, "highest_filled_state_shares": {"O": 0.95, "Si": 0.0, "Hf": 0.04, "Y": 0.0}, "lowest_empty_state_shares": {"O": 0.69, "Si": 0.2, "Hf": 0.02, "Y": 0.09}, "threshold_shift_V": -1.449, "largest_force_left_eV_per_angstrom": 0.114, "dopants": {"Y": {"effective_coordination_number": 5.41, "oxygen_bond_angstrom": 2.267, "share_of_its_oxygens_on_Si": 0.49, "share_of_its_oxygens_on_Hf": 0.46}}, "Si_O_Si_bridges": 39, "oxygens_on_one_Si": 18, "O_O_bonds": 0}, "structure_from_the_learned_potentials": {"cell_angstrom": [10.5, 10.5, 31.0], "elements": "O O Si O Si Si Si O O O O Si O O O O O O O Si O Si O Si O Si Si O O Si O Si O O O O O Si O O Si O Si Si O O Si O O O O Si Si O O O Si O Si O O O O O O O O Si O Si Si O Hf O O Hf O Hf O O Hf O Hf O O O O O Hf Hf O O Hf O O O O Hf O O Hf O O O O O O O Hf Hf O O O O Hf O Hf O Hf Hf O O Hf Hf Hf O O Hf O O Hf O Hf O O O O Hf O Hf O O O O O Y Y O O O O O Y O O O Y Y Y Y Y Y O O O O Y O Y O O Y O O", "tags": "011100011011011010010101011011011011110001000101111110110001100010011101221111111222212112211211212112111122122121222221122211212222211122112121111111111111111111111111111111", "positions_angstrom": [[1.367, 3.552, 9.08], [0.488, 5.347, 10.658], [6.816, 4.992, 9.612], [5.996, 6.138, 10.437], [2.68, 0.043, 7.284], [1.785, 3.06, 7.583], [7.221, 2.867, 5.968], [2.912, 9.66, 16.556], [8.78, 9.329, 11.015], [1.906, 1.447, 7.516], [6.214, 10.123, 11.528], [5.056, 6.959, 11.432], [5.672, 4.278, 8.671], [2.449, 1.329, 12.563], [6.071, 7.74, 12.472], [3.459, 10.0, 8.63], [4.995, 1.903, 14.963], [0.466, 3.497, 6.658], [2.461, 7.602, 8.61], [9.399, 2.677, 14.302], [6.526, 1.433, 5.567], [0.086, 7.988, 15.462], [8.234, 2.994, 7.32], [7.562, 10.326, 10.558], [9.153, 5.465, 6.59], [4.944, 5.324, 17.205], [6.116, 9.314, 12.968], [6.089, 9.77, 6.801], [3.238, 3.996, 13.787], [1.494, 10.2, 17.151], [8.081, 5.749, 8.909], [10.428, 9.263, 10.906], [1.667, 5.89, 12.924], [5.876, 3.805, 6.181], [0.122, 1.707, 13.781], [0.486, 7.87, 11.503], [7.837, 1.401, 10.853], [1.242, 3.921, 10.6], [10.291, 7.312, 7.904], [7.688, 7.738, 7.379], [4.943, 3.433, 7.492], [8.543, 1.78, 15.357], [8.811, 6.591, 7.711], [9.366, 3.856, 6.438], [3.839, 0.305, 6.137], [4.009, 8.021, 10.736], [5.399, 0.698, 6.533], [2.753, 4.176, 11.175], [9.531, 5.996, 12.703], [6.239, 4.42, 16.744], [4.293, 5.927, 12.417], [0.37, 6.32, 11.956], [7.463, 2.772, 11.733], [5.242, 8.067, 8.591], [7.503, 3.963, 10.638], [5.993, 2.808, 12.43], [3.756, 8.474, 9.162], [8.5, 3.417, 5.049], [6.584, 8.789, 7.968], [0.515, 2.744, 11.421], [1.276, 6.971, 15.81], [1.533, 9.385, 6.988], [3.312, 3.668, 7.281], [7.314, 9.8, 9.017], [4.873, 9.843, 13.809], [0.505, 9.265, 9.381], [5.182, 1.82, 7.724], [0.892, 1.451, 12.36], [3.884, 5.045, 16.026], [2.981, 4.978, 12.555], [1.046, 8.33, 8.167], [0.394, 0.093, 11.645], [8.393, 9.588, 24.417], [4.895, 0.523, 25.944], [8.514, 2.997, 12.956], [1.359, 10.436, 20.612], [1.405, 1.483, 22.071], [4.838, 5.273, 20.589], [8.336, 6.762, 21.786], [4.849, 1.526, 21.981], [10.147, 2.708, 21.808], [10.14, 5.456, 24.135], [1.388, 4.337, 24.421], [3.143, 0.2, 24.132], [3.141, 5.447, 24.126], [8.445, 1.503, 21.783], [10.143, 0.205, 24.124], [6.226, 6.703, 20.044], [1.355, 5.334, 20.692], [6.642, 6.923, 25.517], [1.39, 0.522, 25.945], [4.903, 9.429, 18.601], [4.84, 0.046, 20.446], [1.388, 2.964, 25.895], [7.975, 6.688, 18.098], [3.063, 6.505, 20.106], [4.887, 2.965, 25.899], [6.622, 8.107, 18.281], [3.14, 2.921, 23.939], [5.052, 9.35, 22.113], [6.678, 2.67, 21.823], [8.39, 5.776, 25.951], [1.372, 9.27, 22.286], [1.404, 6.734, 22.154], [4.509, 4.606, 18.578], [1.335, 4.063, 22.32], [10.141, 8.178, 23.938], [6.641, 8.177, 23.934], [6.702, 7.938, 21.78], [10.142, 6.926, 25.523], [4.892, 5.774, 25.94], [4.838, 6.742, 22.091], [10.143, 2.929, 23.937], [10.406, 1.36, 20.085], [3.143, 6.92, 25.514], [3.142, 8.173, 23.93], [10.143, 1.672, 25.519], [6.643, 0.204, 24.127], [6.643, 1.67, 25.522], [3.113, 2.56, 21.886], [6.54, 3.939, 20.217], [8.393, 0.522, 25.945], [1.392, 9.587, 24.416], [3.142, 1.67, 25.523], [10.04, 7.898, 21.799], [4.894, 4.053, 22.251], [8.391, 8.217, 25.89], [3.126, 7.803, 21.912], [4.891, 8.215, 25.888], [8.394, 2.964, 25.893], [4.891, 4.332, 24.42], [6.643, 5.452, 24.129], [8.392, 4.339, 24.423], [2.984, 3.893, 20.368], [6.524, 1.236, 20.174], [10.369, 6.581, 20.16], [1.394, 8.216, 25.889], [4.893, 9.586, 24.416], [3.102, 1.209, 20.093], [8.502, 0.209, 20.227], [1.394, 5.775, 25.946], [1.45, 3.984, 17.501], [6.637, 2.925, 23.942], [7.106, 9.13, 20.018], [10.353, 3.943, 20.179], [6.765, 2.612, 18.333], [4.45, 1.348, 12.98], [10.104, 8.714, 14.106], [4.869, 1.693, 17.757], [1.49, 9.587, 18.648], [7.086, 5.568, 14.523], [9.138, 7.26, 15.77], [5.445, 4.062, 14.545], [1.366, 1.298, 17.247], [7.47, 9.407, 13.81], [0.209, 9.422, 16.415], [8.427, 5.436, 19.945], [10.223, 2.604, 18.207], [8.198, 7.225, 13.665], [3.094, 2.774, 18.355], [4.93, 0.093, 16.276], [3.191, 8.157, 18.417], [8.555, 3.952, 18.1], [10.06, 9.362, 20.408], [9.974, 3.985, 15.118], [3.129, 9.162, 20.446], [8.643, 10.143, 15.536], [8.458, 1.085, 18.373], [1.673, 4.838, 15.516], [6.904, 9.428, 16.722], [5.054, 6.94, 17.466], [8.313, 5.3, 16.359], [8.407, 3.96, 22.247], [8.329, 9.268, 22.306]]}, "structure_after_r2SCAN": {"cell_angstrom": [10.5, 10.5, 31.0], "elements": "O O Si O Si Si Si O O O O Si O O O O O O O Si O Si O Si O Si Si O O Si O Si O O O O O Si O O Si O Si Si O O Si O O O O Si Si O O O Si O Si O O O O O O O O Si O Si Si O Hf O O Hf O Hf O O Hf O Hf O O O O O Hf Hf O O Hf O O O O Hf O O Hf O O O O O O O Hf Hf O O O O Hf O Hf O Hf Hf O O Hf Hf Hf O O Hf O O Hf O Hf O O O O Hf O Hf O O O O O Y Y O O O O O Y O O O Y Y Y Y Y Y O O O O Y O Y O O Y O O", "tags": "011100011011011010010101011011011011110001000101111110110001100010011101221111111222212112211211212112111122122121222221122211212222211122112121111111111111111111111111111111", "positions_angstrom": [[1.367, 3.552, 9.08], [0.519, 5.406, 10.602], [6.82, 4.985, 9.616], [5.986, 6.118, 10.44], [2.68, 0.043, 7.284], [1.785, 3.06, 7.583], [7.221, 2.867, 5.968], [2.9, 9.504, 16.462], [8.773, 9.268, 11.001], [1.906, 1.447, 7.516], [6.234, 10.099, 11.526], [5.051, 6.95, 11.434], [5.672, 4.278, 8.671], [2.443, 1.266, 12.441], [6.073, 7.718, 12.465], [3.459, 10.0, 8.63], [4.98, 1.821, 14.904], [0.466, 3.497, 6.658], [2.461, 7.602, 8.61], [9.403, 2.613, 14.256], [6.526, 1.433, 5.567], [0.071, 7.879, 15.42], [8.234, 2.994, 7.32], [7.576, 10.295, 10.56], [9.153, 5.465, 6.59], [4.925, 5.149, 17.146], [6.127, 9.287, 12.962], [6.089, 9.77, 6.801], [3.236, 3.925, 13.708], [1.501, 10.054, 17.082], [8.081, 5.749, 8.909], [10.422, 9.262, 10.903], [1.643, 5.846, 12.902], [5.876, 3.805, 6.181], [0.147, 1.675, 13.744], [0.54, 7.905, 11.521], [7.862, 1.371, 10.823], [1.253, 3.969, 10.584], [10.291, 7.312, 7.904], [7.688, 7.738, 7.379], [4.943, 3.433, 7.492], [8.548, 1.719, 15.314], [8.811, 6.591, 7.711], [9.366, 3.856, 6.438], [3.839, 0.305, 6.137], [4.017, 8.024, 10.731], [5.399, 0.698, 6.533], [2.776, 4.224, 11.114], [9.502, 6.01, 12.609], [6.224, 4.268, 16.668], [4.271, 5.943, 12.424], [0.374, 6.343, 11.927], [7.467, 2.732, 11.7], [5.242, 8.067, 8.591], [7.508, 3.934, 10.613], [5.99, 2.749, 12.374], [3.756, 8.474, 9.162], [8.5, 3.417, 5.049], [6.584, 8.789, 7.968], [0.532, 2.818, 11.444], [1.286, 6.884, 15.768], [1.533, 9.385, 6.988], [3.312, 3.668, 7.281], [7.314, 9.8, 9.017], [4.86, 9.799, 13.771], [0.505, 9.265, 9.381], [5.182, 1.82, 7.724], [0.888, 1.464, 12.305], [3.856, 4.89, 15.974], [2.981, 4.968, 12.529], [1.046, 8.33, 8.167], [0.301, 0.159, 11.563], [8.365, 9.305, 24.32], [4.867, 0.24, 25.847], [8.512, 2.943, 12.921], [1.331, 10.215, 20.529], [1.38, 1.237, 21.977], [4.819, 5.05, 20.512], [8.308, 6.524, 21.693], [4.823, 1.282, 21.884], [10.12, 2.469, 21.713], [10.112, 5.173, 24.038], [1.36, 4.054, 24.324], [3.115, -0.083, 24.035], [3.113, 5.164, 24.029], [8.423, 1.259, 21.677], [10.115, -0.078, 24.027], [6.192, 6.49, 19.953], [1.329, 5.106, 20.594], [6.614, 6.64, 25.42], [1.362, 0.239, 25.848], [4.874, 9.231, 18.514], [4.808, -0.171, 20.365], [1.36, 2.681, 25.798], [7.954, 6.508, 18.028], [3.034, 6.295, 20.007], [4.859, 2.682, 25.802], [6.595, 7.915, 18.204], [3.112, 2.638, 23.842], [5.032, 9.104, 22.013], [6.656, 2.426, 21.724], [8.362, 5.492, 25.854], [1.347, 9.011, 22.183], [1.382, 6.477, 22.069], [4.492, 4.414, 18.503], [1.311, 3.81, 22.215], [10.113, 7.896, 23.841], [6.613, 7.894, 23.837], [6.679, 7.704, 21.686], [10.114, 6.643, 25.426], [4.864, 5.491, 25.843], [4.801, 6.495, 22.008], [10.115, 2.646, 23.84], [10.374, 1.142, 19.979], [3.115, 6.637, 25.417], [3.114, 7.89, 23.833], [10.115, 1.389, 25.422], [6.615, -0.079, 24.03], [6.615, 1.387, 25.425], [3.084, 2.33, 21.783], [6.515, 3.714, 20.128], [8.365, 0.239, 25.848], [1.364, 9.304, 24.319], [3.114, 1.387, 25.426], [10.016, 7.659, 21.701], [4.864, 3.798, 22.155], [8.363, 7.934, 25.794], [3.092, 7.564, 21.811], [4.863, 7.932, 25.791], [8.366, 2.681, 25.796], [4.863, 4.049, 24.323], [6.615, 5.169, 24.032], [8.364, 4.056, 24.326], [2.962, 3.68, 20.275], [6.512, 1.012, 20.064], [10.348, 6.364, 20.067], [1.366, 7.933, 25.792], [4.865, 9.303, 24.319], [3.081, 1.003, 19.993], [8.488, -0.01, 20.109], [1.366, 5.492, 25.849], [1.43, 3.856, 17.442], [6.609, 2.642, 23.845], [7.102, 8.908, 19.928], [10.32, 3.72, 20.085], [6.752, 2.412, 18.232], [4.431, 1.305, 12.927], [10.063, 8.617, 14.078], [4.853, 1.511, 17.662], [1.484, 9.405, 18.56], [7.083, 5.468, 14.471], [9.159, 7.106, 15.735], [5.445, 3.969, 14.484], [1.385, 1.15, 17.194], [7.465, 9.374, 13.822], [0.19, 9.317, 16.361], [8.394, 5.219, 19.866], [10.208, 2.438, 18.124], [8.173, 7.164, 13.664], [3.077, 2.59, 18.255], [4.907, -0.07, 16.183], [3.166, 7.96, 18.327], [8.529, 3.756, 18.011], [10.04, 9.141, 20.317], [9.975, 3.923, 15.057], [3.107, 8.953, 20.364], [8.627, 10.075, 15.59], [8.45, 0.856, 18.22], [1.658, 4.745, 15.479], [6.875, 9.259, 16.658], [5.034, 6.762, 17.388], [8.309, 5.15, 16.302], [8.381, 3.707, 22.144], [8.305, 9.019, 22.208]]}, "run_times": ["melt and quench of 2 cells with the learned potential PET-MAD, 64 runs (174 atoms): 2,222 to 5,512 s each on 4 vCPUs (AMD EPYC, Intel Xeon).", "r²SCAN relaxation, 128 runs (174 atoms): 111 to 937 s each on 16 vCPUs (AMD EPYC, Intel Xeon).", "HSE06 single point, 4 runs (174 atoms): 446 to 554 s each on 16 vCPUs (AMD EPYC)."]}